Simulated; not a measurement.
{"formula": "KNa2TlCl6", "space_group": "R3", "property": "Bader charges", "method": {"name": "r²SCAN+rVV10, with Bader's analysis of the density", "program": "our DFT code", "known_error": "In our tests on over 100 crystals, our DFT code's and VASP's mean charges of an element differed by 0.01 e in the median, and by about 0.3 e at most, in perchlorates, where our DFT code's match a calculation with all the electrons."}, "notes": ["A Bader charge is not an oxidation state: in a salt it's usually smaller, and in an alloy it also counts how the atoms share the space.", "Our own script averages the atoms' charges, and gives any maximum of the density on a bond between two like atoms of a non-metal or metalloid to those atoms.", "The values leave out spin–orbit coupling.", "The remaining notes are on the crystal's structure and ground state.", "The gap of a halide in r²SCAN+rVV10 is typically 25 to 35% too narrow, by our tests."], "values": {"mean_charges_e": {"K": 0.86, "Na": 0.88, "Tl": 1.41, "Cl": -0.67}, "mean_basin_volumes_Å3": {"K": 21.1, "Na": 9.3, "Tl": 17.9, "Cl": 34.7}}, "structure": {"cell": {"a": 7.011, "c": 19.037}, "sites": [["K", "3a", 0, 0, 0], ["Na", "3a", 0, 0, 0.1986], ["Na", "3a", 0, 0, 0.7131], ["Tl", "3a", 0, 0, 0.5194], ["Cl", "9b", 0.0233, 0.3447, 0.1142], ["Cl", "9b", 0.0722, 0.715, 0.274]], "relaxed_in": "r²SCAN+rVV10", "starting_structure": "a calculated one from the Alexandria database"}, "ground_state": {"method": "r²SCAN+rVV10", "program": "our DFT code", "energy_above_hull_meV_per_atom": 25, "magnetic_order": "none"}, "run_times": {"this_property": ["Our DFT code, r²SCAN+rVV10 single point with Bader charges (10 atoms, 162 k-points): 63 s on 4 vCPUs (Intel Xeon)."]}}